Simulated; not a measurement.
{"formula": "Ti4MoC4", "space_group": "I4/m", "property": "surface energy and work function", "of": {"face": "(1 1 0)", "termination": "half a plane of Mo, with TiC at 0.97 Å beneath it as cut"}, "method": {"name": "r²SCAN on a slab", "program": "dft", "known_error": "In our r²SCAN tests, work functions were 0.2 eV too low on average and up to 0.7 (37 faces of 16 crystals), and five elements' mean surface energies within 21% of measurement; compounds' are untested."}, "notes": ["The surface stress is rough: in our test on one face of a metal, it went from 0.8 to 1.9 N/m with the mesh and the thickness.", "The cut leaves half of one plane on each side, and a face that ends in a whole plane can have very different values.", "The cut breaks 28.7 Ti–Mo (2.95 to 3.12 Å), 19.1 Ti–Ti (3.01 to 3.17 Å), 9.6 Mo–C (2.13 Å) and 9.6 Ti–C (2.13 Å) bonds per nm², for the two new faces together.", "The slab is bare and stoichiometric. A learned potential (PET-OMat) chose its cut and starting positions, from which r²SCAN relaxed it. A reconstruction may have been missed, and no other thickness was tried."], "structure": {"cell": {"a": 6.803, "c": 4.342}, "sites": [["Ti", "8h", 0.189, 0.3909, 0], ["Mo", "2a", 0, 0, 0], ["C", "8h", 0.0979, 0.7023, 0]], "relaxed_in": "r²SCAN", "starting_structure": "a calculated one from the Alexandria database", "slab": {"atoms": 54, "thickness_A": 14.4, "surface_cell": {"a": 5.28, "b": 8.1, "gamma": 77.8}}}, "values": {"surface_energy_J_per_m2": 2.93, "work_function_eV": 3.24, "tensile_surface_stress_averaged_over_directions_N_per_m": 1.0, "outer_atoms_move_out_from_slab_middle_A": {"Mo": -0.23}}, "ground_state": {"method": "r²SCAN", "program": "dft", "energy_above_hull_meV_per_atom": 66, "magnetic_order": "none"}, "notes_on_the_results": {"notes": ["Another cut of this face gives 2.92 J/m², as the mean of its two sides."]}, "run_times": {"this_property": ["The learned potential PET-OMat, first guess at the structure, which DFT may not use (9 atoms): 11 s on 4 vCPUs (AMD EPYC).", "The learned potential PET-OMat, screening and relaxations of candidate slabs, 3 runs (at most 112 atoms): from 38 s (1 face) to 2.8 min (14 faces) on 16 vCPUs (AMD EPYC), summing to 4.5 min.", "r²SCAN relaxation in a fixed cell (45 atoms, 36 k-points, cell with vacuum, 7 steps): 63 s on 4 vCPUs (Intel Xeon 6975P-C).", "r²SCAN relaxation in a fixed cell, 3 runs (cell with vacuum): from 31 s (27 atoms, 49 k-points, 5 steps) to 94 s (54 atoms, 35 k-points, 6 steps) on 16 vCPUs (AMD EPYC), summing to 2.8 min.", "r²SCAN single point, 2 runs: 41 s (9 atoms, 1,920 k-points) and 55 s (45 atoms, 64 k-points, cell with vacuum) on 4 vCPUs.", "r²SCAN single point, 6 runs: from 24 s (9 atoms, 2,178 k-points) to 79 s (54 atoms, 77 k-points, cell with vacuum) on 16 vCPUs (AMD EPYC), summing to 4.5 min.", "Together these used 3.3 vCPU-hours.", "These runs were for 4 cuts of its faces together."]}}